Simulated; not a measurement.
{"formula": "AgS3Br", "space_group": "P-1", "property": "Bader charges", "method": {"name": "r²SCAN+rVV10, with Bader's analysis of the density", "program": "our DFT code", "known_error": "In our tests on over 100 crystals, our DFT code's and VASP's mean charges of an element differed by 0.01 e in the median, and by about 0.3 e at most, in perchlorates, where our DFT code's match a calculation with all the electrons."}, "notes": ["A Bader charge is not an oxidation state: in a salt it's usually smaller, and in an alloy it also counts how the atoms share the space.", "Our own script averages the atoms' charges, and gives any maximum of the density on a bond between two like atoms of a non-metal or metalloid to those atoms.", "The remaining notes are on the crystal's structure and ground state.", "r²SCAN+rVV10 puts Cu's and Ag's filled d levels too high, so such a compound's gap is typically 0.6 to 1.1 eV too narrow, and can close."], "caution": "The crystal's structure or ground state is in some doubt; see the notes after the results.", "values": {"mean_charges_e": {"Ag": 0.44, "S": 0.0, "Br": -0.43}, "mean_basin_volumes_Å3": {"Ag": 21.3, "S": 25.0, "Br": 31.6}}, "structure": {"cell": {"a": 4.39, "b": 4.371, "c": 13.678, "alpha": 91.93, "beta": 102.58, "gamma": 85.82}, "sites": [["Ag", "2i", 0.2301, 0.2267, -0.0007], ["S", "2i", 0.0784, 0.8788, 0.7049], ["S", "2i", 0.2812, 0.389, 0.3606], ["S", "2i", 0.3331, 0.9135, 0.5952], ["Br", "2i", 0.354, 0.7333, 0.1234]], "relaxed_in": "r²SCAN+rVV10", "starting_structure": "a calculated one from the Alexandria database"}, "ground_state": {"method": "r²SCAN+rVV10", "program": "our DFT code", "energy_above_hull_meV_per_atom": 56, "magnetic_order": "none"}, "notes_on_the_results": {"notes": ["The remaining notes are on the crystal's structure and ground state.", "The crystal's relaxation moved far from the starting structure."]}, "run_times": {"this_property": ["Our DFT code, r²SCAN+rVV10 single point with Bader charges (10 atoms, 168 k-points): 6 s on 16 vCPUs (AMD EPYC)."]}}